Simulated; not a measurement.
{"formula": "RuCuZn3", "space_group": "Cmcm", "property": "plasma frequency and Fermi velocity", "method": {"name": "r²SCAN", "program": "The DFT code and BoltzTraP2 26.3.1", "known_error": "In our tests on 28 metals, its plasma frequencies missed the measured ones by 13% in the median and were mostly too high, most of all in the magnets Fe and FeSn, at 1.7 and 2.6 times the measured."}, "notes": ["BoltzTraP2 interpolated the bands from 264 irreducible k-points. The sums over the Fermi surface are at 300 K, without spin–orbit coupling. The plasma frequency is Drude's, unscreened. All electrons are taken to have one mean free path λ, which isn't calculated. Correlations that make electrons heavier are left out."], "structure": {"cell": {"a": 4.145, "b": 15.31, "c": 4.141}, "sites": [["Ru", "4c", 0, 0.151, 0.25], ["Cu", "4c", 0, 0.3458, 0.25], ["Zn", "4c", 0, 0.5572, 0.25], ["Zn", "4c", 0, 0.7506, 0.25], ["Zn", "4c", 0, 0.9497, 0.25]], "relaxed_in": "r²SCAN", "starting_structure": "a calculated one from the Alexandria database"}, "values": {"plasma_frequency_eV": 4.24, "rms_fermi_velocity_1e5_m_per_s": 4.91, "resistivity_times_mean_free_path_1e-16_ohm_m2": 14.5, "lowest_plasma_frequency_eV": 3.9, "highest_plasma_frequency_eV": 4.56, "resistivity_times_mean_free_path_along_best_axis_1e-16_ohm_m2": 12.1, "resistivity_times_mean_free_path_along_worst_axis_1e-16_ohm_m2": 19.0}, "ground_state": {"method": "r²SCAN", "program": "dft", "energy_above_hull_meV_per_atom": 88, "magnetic_order": "none"}, "notes_on_the_results": {"notes": ["The plasma frequency is 4.56 eV along c, 4.25 along a and 3.90 along b, with a root mean square of 4.24. On their own k-mesh, these sums have 0.38 states per eV and atom at the Fermi level.", "The resistivity times λ is 12.1 × 10⁻¹⁶ Ω m² along c, 14.1 along a and 19.0 along b, with a harmonic mean of 14.5."]}, "run_times": {"this_property": ["r²SCAN single point with band energies (10 atoms, 336 k-points, bands at 102 k-points): 40 s on 4 vCPUs (Intel Xeon).", "r²SCAN single point with band energies, 2 runs (10 atoms, 336 k-points): 13 s (bands at 264 k-points) and 32 s (bands at 320 k-points) on 16 vCPUs (Intel Xeon).", "BoltzTraP2, band interpolation and Boltzmann transport, 2 runs (10 atoms, 8 bands): 5 s (102 irreducible k-points) and 5 s (264 irreducible k-points) on 4 vCPUs (AMD EPYC).", "Together these used 15 vCPU-minutes."]}}